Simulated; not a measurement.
{"formula": "NaYMgWO6", "space_group": "P2_1", "property": "infrared spectrum", "method": {"name": "r²SCAN, from the harmonic vibrations at Γ and the Born charges", "program": "dft", "known_error": "In our tests of r²SCAN on 200 measured infrared and Raman lines of 41 crystals, half of the frequencies were within 1.6% and nine in ten within 7%, soft ones worst, but no intensity was compared with a measurement."}, "notes": ["By symmetry, the optical modes are 29A + 28B, seen in both Raman and infrared spectra.", "Only a few kinds of bond are examined in naming a mode's motion, so it may also stretch others.", "The lines are at their harmonic, transverse frequencies. Stability away from Γ wasn't calculated. Intensities are areas, averaged over directions and for a mole of the formula as it's written. A relative one has the largest as 100. Brackets give the direction of the field that is absorbed. Only the main shares of the kinetic energy are given.", "The values leave out spin–orbit coupling.", "The remaining notes are on the crystal's structure and ground state.", "In a wide-gap oxide of Ti, V, Nb, Ta, Mo or W, the gap in r²SCAN is typically 0 to 15% below the measured edge of absorption, by our tests."], "structure": {"cell": {"a": 5.334, "b": 5.499, "c": 7.782, "beta": 90.32}, "sites": [["Na", "2a", 0.2471, 0, 0.0013], ["Y", "2a", 0.2636, 0.0967, 0.5007], ["Mg", "2a", 0.2499, 0.5414, 0.7527], ["W", "2a", 0.2392, 0.5346, 0.2363], ["O", "2a", 0.0529, 0.2153, 0.778], ["O", "2a", 0.075, 0.2346, 0.2172], ["O", "2a", 0.1469, 0.5009, 0.4955], ["O", "2a", 0.3272, 0.5637, 0.0117], ["O", "2a", 0.4418, 0.8129, 0.3132], ["O", "2a", 0.4665, 0.8375, 0.6868]], "relaxed_in": "r²SCAN", "starting_structure": "a calculated one from the Open Quantum Materials Database"}, "values": {"infrared_active_lines": 57, "strongest_line_cm-1": 356, "its_intensity_km_per_mol": 839, "total_intensity_km_per_mol": 8889, "highest_polar_longitudinal_frequency_cm-1": 893, "lines": [{"frequency_cm-1": 94, "symmetry": "A (∥ b)", "relative_intensity": 0, "raman_active": true, "kinetic_energy": "W 65%", "motion": "shifts WO₆ groups"}, {"frequency_cm-1": 104, "symmetry": "B (⊥ b)", "relative_intensity": 0, "raman_active": true, "kinetic_energy": "W 64%", "motion": "shifts WO₆ groups"}, {"frequency_cm-1": 136, "symmetry": "A (∥ b)", "relative_intensity": 4, "raman_active": true, "kinetic_energy": "W 52%, O 21%, Na 15%"}, {"frequency_cm-1": 145, "symmetry": "A (∥ b)", "relative_intensity": 0, "raman_active": true, "kinetic_energy": "Y 53%, Na 24%"}, {"frequency_cm-1": 154, "symmetry": "B (⊥ b)", "relative_intensity": 6, "raman_active": true, "kinetic_energy": "Na 38%, Y 31%, O 23%"}, {"frequency_cm-1": 155, "symmetry": "A (∥ b)", "relative_intensity": 7, "raman_active": true, "kinetic_energy": "Na 45%, W 25%, O 19%"}, {"frequency_cm-1": 162, "symmetry": "B (⊥ b)", "relative_intensity": 11, "raman_active": true, "kinetic_energy": "Y 48%, Na 24%, O 19%"}, {"frequency_cm-1": 163, "symmetry": "A (∥ b)", "relative_intensity": 6, "raman_active": true, "kinetic_energy": "Y 49%, O 22%, Na 18%"}, {"frequency_cm-1": 175, "symmetry": "B (⊥ b)", "relative_intensity": 12, "raman_active": true, "kinetic_energy": "Na 44%, Y 20%, W 17%"}, {"frequency_cm-1": 175, "symmetry": "A (∥ b)", "relative_intensity": 4, "raman_active": true, "kinetic_energy": "Na 46%, Y 40%"}, {"frequency_cm-1": 180, "symmetry": "B (⊥ b)", "relative_intensity": 7, "raman_active": true, "kinetic_energy": "Na 47%, Y 31%"}, {"frequency_cm-1": 183, "symmetry": "A (∥ b)", "relative_intensity": 0, "raman_active": true, "kinetic_energy": "Y 49%, O 20%, Na 19%"}, {"frequency_cm-1": 192, "symmetry": "B (⊥ b)", "relative_intensity": 3, "raman_active": true, "kinetic_energy": "O 46%, Y 30%"}, {"frequency_cm-1": 206, "symmetry": "A (∥ b)", "relative_intensity": 5, "raman_active": true, "kinetic_energy": "Na 44%, Y 21%, O 15%"}, {"frequency_cm-1": 217, "symmetry": "B (⊥ b)", "relative_intensity": 0, "raman_active": true, "kinetic_energy": "O 64%, Na 16%"}, {"frequency_cm-1": 221, "symmetry": "B (⊥ b)", "relative_intensity": 5, "raman_active": true, "kinetic_energy": "Na 54%, Y 31%"}, {"frequency_cm-1": 240, "symmetry": "B (⊥ b)", "relative_intensity": 4, "raman_active": true, "kinetic_energy": "O 74%", "motion": "turns WO₆ groups"}, {"frequency_cm-1": 246, "symmetry": "A (∥ b)", "relative_intensity": 7, "raman_active": true, "kinetic_energy": "O 44%, Na 32%"}, {"frequency_cm-1": 250, "symmetry": "A (∥ b)", "relative_intensity": 0, "raman_active": true, "kinetic_energy": "O 73%, Na 21%"}, {"frequency_cm-1": 273, "symmetry": "B (⊥ b)", "relative_intensity": 51, "raman_active": true, "kinetic_energy": "O 76%"}, {"frequency_cm-1": 274, "symmetry": "A (∥ b)", "relative_intensity": 28, "raman_active": true, "kinetic_energy": "O 86%", "motion": "bends WO₆ groups"}, {"frequency_cm-1": 286, "symmetry": "A (∥ b)", "relative_intensity": 47, "raman_active": true, "kinetic_energy": "O 60%, Mg 27%"}, {"frequency_cm-1": 292, "symmetry": "A (∥ b)", "relative_intensity": 30, "raman_active": true, "kinetic_energy": "O 82%"}, {"frequency_cm-1": 294, "symmetry": "B (⊥ b)", "relative_intensity": 8, "raman_active": true, "kinetic_energy": "O 59%, Mg 28%"}, {"frequency_cm-1": 307, "symmetry": "B (⊥ b)", "relative_intensity": 75, "raman_active": true, "kinetic_energy": "O 73%", "motion": "bends WO₆ groups"}, {"frequency_cm-1": 310, "symmetry": "A (∥ b)", "relative_intensity": 0, "raman_active": true, "kinetic_energy": "O 69%, Mg 26%"}, {"frequency_cm-1": 313, "symmetry": "B (⊥ b)", "relative_intensity": 23, "raman_active": true, "kinetic_energy": "O 63%, Mg 16%", "motion": "bends WO₆ groups"}, {"frequency_cm-1": 326, "symmetry": "B (⊥ b)", "relative_intensity": 55, "raman_active": true, "kinetic_energy": "Mg 43%, O 41%"}, {"frequency_cm-1": 327, "symmetry": "A (∥ b)", "relative_intensity": 0, "raman_active": true, "kinetic_energy": "O 69%, Mg 24%", "motion": "bends WO₆ groups"}, {"frequency_cm-1": 334, "symmetry": "A (∥ b)", "relative_intensity": 3, "raman_active": true, "kinetic_energy": "Mg 47%, O 38%"}, {"frequency_cm-1": 337, "symmetry": "B (⊥ b)", "relative_intensity": 22, "raman_active": true, "kinetic_energy": "O 60%, Mg 31%"}, {"frequency_cm-1": 356, "symmetry": "A (∥ b)", "relative_intensity": 100, "raman_active": true, "kinetic_energy": "O 60%, Mg 33%"}, {"frequency_cm-1": 359, "symmetry": "A (∥ b)", "relative_intensity": 7, "raman_active": true, "kinetic_energy": "Mg 50%, O 36%", "motion": "stretches Mg–O"}, {"frequency_cm-1": 362, "symmetry": "B (⊥ b)", "relative_intensity": 72, "raman_active": true, "kinetic_energy": "O 62%, Mg 29%"}, {"frequency_cm-1": 378, "symmetry": "B (⊥ b)", "relative_intensity": 41, "raman_active": true, "kinetic_energy": "Mg 48%, O 47%", "motion": "stretches Mg–O"}, {"frequency_cm-1": 383, "symmetry": "B (⊥ b)", "relative_intensity": 39, "raman_active": true, "kinetic_energy": "O 63%, Mg 27%", "motion": "bends WO₆ groups"}, {"frequency_cm-1": 402, "symmetry": "A (∥ b)", "relative_intensity": 6, "raman_active": true, "kinetic_energy": "O 87%", "motion": "bends WO₆ groups"}, {"frequency_cm-1": 420, "symmetry": "B (⊥ b)", "relative_intensity": 4, "raman_active": true, "kinetic_energy": "O 71%, Mg 15%", "motion": "bends WO₆ groups"}, {"frequency_cm-1": 424, "symmetry": "A (∥ b)", "relative_intensity": 12, "raman_active": true, "kinetic_energy": "O 79%", "motion": "bends WO₆ groups"}, {"frequency_cm-1": 435, "symmetry": "B (⊥ b)", "relative_intensity": 24, "raman_active": true, "kinetic_energy": "O 90%", "motion": "bends WO₆ groups"}, {"frequency_cm-1": 466, "symmetry": "A (∥ b)", "relative_intensity": 0, "raman_active": true, "kinetic_energy": "O 92%", "motion": "bends WO₆ groups"}, {"frequency_cm-1": 475, "symmetry": "A (∥ b)", "relative_intensity": 11, "raman_active": true, "kinetic_energy": "O 95%", "motion": "bends WO₆ groups"}, {"frequency_cm-1": 495, "symmetry": "B (⊥ b)", "relative_intensity": 12, "raman_active": true, "kinetic_energy": "O 99%", "motion": "bends WO₆ groups"}, {"frequency_cm-1": 501, "symmetry": "A (∥ b)", "relative_intensity": 0, "raman_active": true, "kinetic_energy": "O 98%"}, {"frequency_cm-1": 513, "symmetry": "A (∥ b)", "relative_intensity": 0, "raman_active": true, "kinetic_energy": "O 95%"}, {"frequency_cm-1": 526, "symmetry": "B (⊥ b)", "relative_intensity": 6, "raman_active": true, "kinetic_energy": "O 97%", "motion": "bends WO₆ groups"}, {"frequency_cm-1": 555, "symmetry": "A (∥ b)", "relative_intensity": 11, "raman_active": true, "kinetic_energy": "O 99%", "motion": "stretches W–O antisymmetrically"}, {"frequency_cm-1": 560, "symmetry": "B (⊥ b)", "relative_intensity": 3, "raman_active": true, "kinetic_energy": "O 100%"}, {"frequency_cm-1": 575, "symmetry": "B (⊥ b)", "relative_intensity": 43, "raman_active": true, "kinetic_energy": "O 98%", "motion": "stretches W–O antisymmetrically"}, {"frequency_cm-1": 615, "symmetry": "B (⊥ b)", "relative_intensity": 59, "raman_active": true, "kinetic_energy": "O 98%", "motion": "stretches W–O antisymmetrically"}, {"frequency_cm-1": 623, "symmetry": "A (∥ b)", "relative_intensity": 16, "raman_active": true, "kinetic_energy": "O 93%", "motion": "stretches W–O antisymmetrically"}, {"frequency_cm-1": 684, "symmetry": "A (∥ b)", "relative_intensity": 71, "raman_active": true, "kinetic_energy": "O 96%", "motion": "stretches W–O antisymmetrically"}, {"frequency_cm-1": 692, "symmetry": "B (⊥ b)", "relative_intensity": 10, "raman_active": true, "kinetic_energy": "O 95%", "motion": "stretches W–O antisymmetrically"}, {"frequency_cm-1": 754, "symmetry": "A (∥ b)", "relative_intensity": 0, "raman_active": true, "kinetic_energy": "O 93%", "motion": "stretches W–O antisymmetrically"}, {"frequency_cm-1": 792, "symmetry": "B (⊥ b)", "relative_intensity": 57, "raman_active": true, "kinetic_energy": "O 96%", "motion": "stretches W–O antisymmetrically"}, {"frequency_cm-1": 854, "symmetry": "B (⊥ b)", "relative_intensity": 28, "raman_active": true, "kinetic_energy": "O 99%", "motion": "stretches W–O"}, {"frequency_cm-1": 864, "symmetry": "A (∥ b)", "relative_intensity": 0, "raman_active": true, "kinetic_energy": "O 99%", "motion": "stretches W–O"}]}, "ground_state": {"method": "r²SCAN", "program": "dft", "energy_above_hull_meV_per_atom": 0, "magnetic_order": "none"}, "notes_on_the_results": {"notes": ["The Born charges, as means over directions and each element's atoms, are 1.13 for Na, 3.68 for Y, 2.63 for Mg, 6.22 for W and −2.28 for O. A line's dipole needn't follow from the mean Born charges, since their principal values run from 2.96 to 4.29 for Y and from −3.97 to −1.20 for O."]}, "run_times": {"this_property": ["r²SCAN DFPT Γ-point phonons, permittivity and Born charges with their ground state (20 atoms, 36 k-points, further k-points of its own for the field's response): 2.5 min on 16 vCPUs (Intel Xeon)."]}}